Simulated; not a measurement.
{"formula": "Sn2TaS2", "space_group": "P6_3/mmc", "property": "band gap", "method": {"name": "HSE06, without phonons or spin–orbit coupling, but for the values that name the coupling", "program": "dft", "known_error": "In our tests HSE06 closed several narrow gaps, of up to 0.3 eV, and an optical one of 0.75 eV. A zero can also be false where the real crystal has a lower symmetry."}, "notes": ["The calculation keeps the crystal's symmetry, so it could miss a gap that needs orbitals or charges to order, or atoms to pair."], "structure": {"cell": {"a": 3.305, "c": 23.801}, "sites": [["Sn", "4f", "1/3", "2/3", 0.0565], ["Ta", "2c", "1/3", "2/3", 0.25], ["S", "4f", "1/3", "2/3", 0.6845]], "relaxed_in": "r²SCAN+rVV10", "starting_structure": "a calculated one from the Alexandria database"}, "values": {"band_gap_eV": 0.0, "band_gap_with_spin_orbit_eV": 0.0}, "ground_state": {"method": "r²SCAN+rVV10", "program": "dft", "energy_above_hull_meV_per_atom": 114, "band_gap_eV": 0.0, "band_gap_with_spin_orbit_eV": 0.0, "magnetic_order": "none"}, "notes_on_the_results": {"notes": ["When HSE06 is made self-consistent with spin–orbit coupling, there is still no gap.", "The remaining notes are on the crystal's structure and ground state.", "Spin–orbit coupling takes the ground state's density of states at the Fermi level from 0.36 to 0.44 per eV per atom."]}, "run_times": {"this_property": ["HSE06 single point with band energies (10 atoms, 128 k-points, bands at 3 k-points): 38 s on 16 vCPUs (AMD EPYC).", "HSE06 single point (10 atoms, 128 k-points): 22 s on 16 vCPUs (Intel Xeon).", "r²SCAN+SOC single point with band energies (10 atoms, 200 k-points, with a search for the band edges over many further k-points): 8 s on 16 vCPUs (AMD EPYC).", "HSE06+SOC single point with band energies (10 atoms, 128 k-points, bands at 2 k-points): 4.0 min on 32 vCPUs (AMD EPYC).", "r²SCAN single point, 2 runs (10 atoms): 6 s (49 k-points) and 15 s (675 k-points) on 4 vCPUs (AMD EPYC).", "r²SCAN single point with band energies (10 atoms, 288 k-points, bands at 106 k-points): 8 s on 16 vCPUs (AMD EPYC).", "Together these used 2.5 vCPU-hours."]}}